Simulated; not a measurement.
{"formula": "Ag2PSe5", "space_group": "P1", "property": "relaxed structure and formation energy", "method": {"name": "r²SCAN+rVV10", "program": "dft"}, "notes": ["A learned potential took the relaxation's first steps, and DFT finished it. No distortion of lower symmetry was looked for, except any that an order of spins or orbitals brings, so the crystal may be unstable against one.", "The hull is built from a list of measured and predicted phases of these elements, in the same method. Most of those were relaxed by a learned potential and then loosely by DFT, which in a few left the potential's cell as it was.", "In our tests the cohesive energies of 22 transition metals missed by 0.4 eV per atom on average, and a compound carries its elements' errors in proportion.", "The states at the Fermi level are averaged over about 0.1 eV.", "A label such as Ag1 counts that element's sites, in the structure's order.", "The formation energy is relative to fcc Ag, black P (measured enthalpies usually start from red P or else from white P, which lies higher) and trigonal Se.", "Our list of phases has no other structure of this formula, so none was compared."], "values": {"formation_energy_eV_per_atom": -0.007, "energy_above_hull_meV_per_atom": 114, "cohesive_energy_eV_per_atom": 2.93, "band_gap_eV": 0.0, "states_at_fermi_level_per_eV_per_atom": 0.32, "unenhanced_sommerfeld_coefficient_mJ_per_K2_per_mol_of_atoms": 0.75, "density_g_per_cm3": 5.43, "volume_Å3_per_atom": 24.52, "magnetic_order": "none", "dimensions_of_bonding": 3, "is_polar": true, "nearest_neighbours_Å": {"P–Se": 2.23, "Se–Se": 2.35, "Ag–Se": 2.54}, "neighbours": {"Ag1": "5 Se at 2.67 to 2.79 Å and 1 Ag at 3.00 Å", "Ag2": "5 Se (4 at 2.54 to 2.87 and 1 at 3.35 Å) and 1 Ag at 3.00 Å [2 more Se at 3.78 to 3.88 Å]", "P": "3 Se (1 at 2.23, 1 at 2.28 and 1 at 2.40 Å)", "Se1": "1 Se at 2.35 Å and 2 Ag at 2.54 and 2.78 Å", "Se2": "2 Se at 2.35 and 2.37 Å (101° apart)", "Se3": "1 P at 2.23 Å and 3 Ag (1 at 2.74, 1 at 2.77 and 1 at 3.35 Å)", "Se4": "1 Se at 2.37 Å, 1 P at 2.40 Å (Se–Se–P 111°) and 2 Ag at 2.74 and 2.87 Å", "Se5": "1 P at 2.28 Å and 3 Ag (1 at 2.62, 1 at 2.67 and 1 at 2.79 Å)"}, "shortest_distances_of_other_pairs_Å": {"Ag–P": 3.55}, "lowest_mixture_of_other_formulas": [{"formula": "Ag2PSe3", "space_group": "P2_12_12_1", "share_of_atoms": 0.75, "formation_energy_eV_per_atom": -0.162, "structure_is_from": "the Materials Project"}, {"formula": "Se", "share_of_atoms": 0.25}], "energy_above_that_mixture_meV_per_atom": 114}, "structure": {"cell": {"a": 5.298, "b": 5.4, "c": 6.885, "alpha": 88.09, "beta": 89.8, "gamma": 85.21}, "sites": [["Ag", "1a", 0, 0, 0], ["Ag", "1a", 0.0498, 0.242, 0.3818], ["P", "1a", 0.5378, 0.5417, 0.1084], ["Se", "1a", 0.0508, 0.8667, 0.6151], ["Se", "1a", 0.4815, 0.7295, 0.6545], ["Se", "1a", 0.4999, 0.957, 0.1059], ["Se", "1a", 0.524, 0.3927, 0.4408], ["Se", "1a", 0.9625, 0.4894, 0.0516]], "relaxed_in": "r²SCAN+rVV10", "before_relaxation": {"source": "a calculated one from the Alexandria database", "space_group": "P1", "cell": {"a": 5.354, "b": 5.458, "c": 7.178, "alpha": 87.96, "beta": 88.49, "gamma": 84.7}, "sites": [["Ag", "1a", 0, 0, 0], ["Ag", "1a", 0.0438, 0.2359, 0.3849], ["P", "1a", 0.5363, 0.5408, 0.1174], ["Se", "1a", 0.0431, 0.8766, 0.6269], ["Se", "1a", 0.4721, 0.7249, 0.6556], ["Se", "1a", 0.4968, 0.9558, 0.1033], ["Se", "1a", 0.5127, 0.3962, 0.4385], ["Se", "1a", 0.9621, 0.4864, 0.0658]]}}, "notes_on_the_results": {"notes": ["Through its 5 Se, Ag1 shares edges with 1 Ag and 1 P, and corners with 7 Ag (Ag–Se–Ag 112 to 163°) and 2 P. Through its 5 Se, Ag2 shares edges with 1 Ag and 1 P, and corners with 5 Ag (Ag–Se–Ag 112 to 142°) and 2 P. Through its 3 Se, P shares edges with 2 Ag, and corners with 4 Ag.", "No lower state came from starting with parallel spins."], "on_the_method": {"known_error": "On compounds with a large volume per atom in our tests, it missed measured formation enthalpies by 0.06 eV per atom and volumes by 1.7% on average. Its competing phases and elements may have used any of our builds. Put on one zero, their energies agreed within 0.13 meV per atom in nine of ten, but about one magnetic run in fifty ended in another state."}}, "run_times": {"relaxation_and_ground_state": ["The learned potential PET-MAD, first guess at the structure, which DFT may not use (8 atoms): 17 s on 4 vCPUs (AMD EPYC).", "r²SCAN+rVV10 single point (8 atoms, 48 k-points, spin-polarised): 20 s on 4 vCPUs (AMD EPYC).", "r²SCAN+rVV10 single point, 4 runs (8 atoms): from 10 s (168 k-points, light settings) to 24 s (450 k-points) on 16 vCPUs (AMD EPYC), summing to 65 s.", "r²SCAN+rVV10 relaxation (8 atoms, 200 k-points, 10 steps): 44 s on 16 vCPUs (AMD EPYC).", "r²SCAN+rVV10 single point with band energies (8 atoms, 240 k-points, bands at 562 k-points): 30 s on 16 vCPUs (AMD EPYC).", "Together these used 40 vCPU-minutes."]}}